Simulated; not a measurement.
{"film": "amorphous In–Ga–Mg oxide (In:Ga:Mg = 1:1:1)", "defect": "an oxygen vacancy", "series": "Oxygen vacancies in amorphous In–Ga–Mg oxide (In:Ga:Mg = 1:1:1), from site to site", "method": "Plane-wave PAW DFT in our DFT code, at the one k-point (¼, ¼, ¼) and at the film's own fixed lattice. r²SCAN found the structures, with the middle of a smooth cutoff at 330 eV in the searches and then at 540 eV. HSE06, DD-PBE0 and HISS are single points at those structures, at 510 eV. DD-PBE0 has 1/ε∞ = 0.3 of exact exchange, by the film's calculated ε∞, and HISS is a double range-separated hybrid. An even number of electrons was relaxed without spin, and then tested for a lower magnetic state in r²SCAN, but in the hybrids only at saddles with a narrow gap. \"HSE06, relaxed\" is no single point, but has each structure converged again in HSE06. At each charge DFT relaxed starting structures about the site, and for a full shell that stayed there a learned potential proposed more. The lowest form at the site was taken, which needn't be the lowest in the cell. Where hops were searched, it then settled, step by step, into any lower minimum that it reaches with its electrons kept, either over less than 0.2 eV or, if that minimum is no hop away, by a way no higher than its lowest hop. Values are for the settled form unless they say otherwise. A vacancy lies at that O site of the perfect film which is left over when all O are matched to those by the least movement, so it can move while trapped electrons stay on some of the same metals. An ionised one often settles at another site, and its main level then includes that move. Annealing, which wasn't done, would let an ionised one find lower sites and the glass close up further about it, and so raise its levels. Where no other start held two electrons, some moved metals or an O by 1 to 3 Å to make room for them, and how fast such a form arises is unknown. A formation energy has the Fermi level at the conduction edge, counts O from ½O₂ and H from ½H₂ at rest, and has Kumagai and Oba's correction for a charge's images. A level (q/q′) is the Fermi level at which those charges tie. Levels are counted from the same method's conduction edge in the perfect cell, with its atoms at rest, so a negative one is in the gap and a positive one in the band. That edge is at Γ, from a 2×2×2 mesh. Electrons that spread over more than a quarter of the atoms are the band's, and give no value. Atoms' shares and charges, lengths and harmonic wavenumbers are r²SCAN's. A free energy adds the ideal gas and three modes for each atom that comes or goes, and no other change in the film's vibrations or edges. To see whether the glass itself had relaxed, each full shell's form was undone, with any missing O put back in the best of up to 25 holes. A form one hop away wasn't, and may include such a gain. It's the end of one of the lowest few hops, and others may end lower. A metal counts as bonded to O and to H within 2.65 and 2.45 Å for In, 2.35 and 2.2 Å for Ga and 2.65 and 2.45 Å for Mg. A bond to O is broken or made if it passes that by 0.15 Å on both sides. Coordinates are in Å from the O, the vacant site, the H or the middle of two H.", "film's_making": "The film is modelled by 6 cubic and periodic cells of 154 atoms, with no surface and no hydrogen of their own. They're fully oxidised (In at +3, Ga at +3, Mg at +2), so no cation dopes them, and they have no carriers. A learned potential cooled each from a melt, at 30 K/ps from 1,900 to 700 K, at no pressure. Its cations began mixed at random, and cells so small can't show whether they would separate. r²SCAN relaxed the cells to zero pressure, though a cube keeps a shear stress, mostly of 1 to 2 GPa, and aged them: it put a vacancy (neutral, and +2) or a proton at each O, or a hydride beside each metal atom, relaxed, undid that and relaxed again, and kept forms that were over 0.04 eV lower with no O–O or metal–metal bond. A wider search can still find lower ones. A sputtered or ALD film isn't made so, and its structure may differ.", "known_errors": "A random sample of defects was repeated, across some tens of amorphous oxides of In or Sn with various other cations. At the same structures, 34 r²SCAN levels differed in VASP by 0.03 eV, and 70 formation energies by 0.05 (root mean squares; 2 and 4% of the gap). From each method's conduction edge, 136 levels lay on average 0.53 eV higher in r²SCAN than in the RPA with G₀W₀'s edge, and 0.38 higher in HSE06 (20 and 14% of G₀W₀'s gap). DD-PBE0's and HISS's differed from the RPA's by 2 and 4% of it (root mean squares), though their gaps are 19 and 23% wider. None of those was a one-electron level, or that of a hydroxyl's own search. The following tests are of the same methods in amorphous In–Ga–Zn oxides, and not in this film. At 34 sites r²SCAN's search was repeated with twice the effort and another seed. Of their 60 forms, 49 kept their energy within 0.05 eV. Seven came out lower, by up to 0.4 eV (about 30% of r²SCAN's gap), and four higher, by up to 0.75. Forms in five compositions were relaxed again in cells eight times as large, in r²SCAN at the lower cutoff and with no new search. Some bare vacancies then gave their electrons to the band, and fell by 0.4 to 1.5 eV (30% of r²SCAN's gap or more), so the small cell can hold forms that a film wouldn't. They were all three neutral ones whose filled level lay within 0.3 eV of the conduction edge, three of 13 from there to 0.7, and seven of nine at +1 within 0.6, but none of 13 deeper forms. With electrons kept at the defect, 39 levels moved by 0.05 eV (root mean square; 4% of that gap), and 81 formation energies by 0.06, but 20 others, in which more than five atoms move over 0.5 Å, by 0.18 (15%). Where the ionised vacancy barely stays at its site, how far it settles depends on the search. ", "lab_check": "Nothing that this method gives for defects in this film has been checked against measurements. Against six measured amorphous oxides with Sn or Mg, HSE06's gaps were on average 31% too narrow, and HISS's and DD-PBE0's 12 and 15% off (root mean squares). What follows is of the same method in oxides of In, Ga and Zn alone. We found no measured thermodynamic level or formation energy of this defect in an amorphous film, so those and their trends with composition are unchecked. In crystalline ZnO, each method makes the vacancy deep, with no stable +1 charge, as is observed. Its filled level's depth there was 32% (1.0 eV) less than its absorption peak's energy in HSE06, which misses our bar of 0.8 eV, and 9 to 11% less in DD-PBE0 and HISS. With no bar set, 53 neutral vacancies' filled levels in amorphous InGaZnO₄ were compared with the mean optical depths of states in two sorts of transistor, which were put down to vacancies only by comparison with DFT. On average HSE06's were 17 and 31% too shallow, DD-PBE0's 36 and 13% too deep, and HISS's within 15%. HSE06's gap of amorphous InGaZnO₄ is 21% under measured ones, and DD-PBE0's and HISS's are 8 to 9% over.", "cell": {"atoms": "In22 Ga22 Mg22 O88", "side_Å": 12.42, "film's_density_g/cm³": 5.2}, "site": "cell 6, site 151 (InGaMg), an O that was chosen at random, apart from its cell's others, but its defect then led to a lower form of the cell, in which it needn't be a typical one", "that_O_in_the_perfect_film": {"its_metals_(and_how_many_O_each_has)": "Ga at 1.85 Å (4 O), Mg at 1.98 Å (4 O), In at 2.13 Å (5 O)", "Bader_charge_e": -1.41, "electron's_potential_energy_over_the_mean_at_O_eV": 0.43, "atoms_within_3.5_Å_xyz": "O 0.00 0.00 0.00; Ga 0.74 -0.10 1.69; Mg -0.13 -0.89 -1.76; In -1.70 1.27 -0.24; O -0.51 -1.34 2.41; O 1.16 0.27 -2.60; O -0.51 2.53 -1.36; Mg -2.30 -0.45 2.12; O -3.12 -0.36 0.28; O -2.00 1.64 1.81; Ga 1.00 2.06 -2.22; O 0.70 1.37 2.82; O 2.50 -0.70 1.89; O -2.05 -0.87 -2.36; O -1.86 -2.86 -0.16"}, "cell's_gap_eV": {"r²SCAN": 2.12, "HSE06": 3.16, "DD-PBE0": 4.35, "HISS": 4.1, "HSE06, relaxed": 3.21}, "calculated_static_permittivity_in_the_correction": 12.0, "charges": [{"charge": "+2", "starting_structures": "27, of which 4 went to another place or bonding", "film's_change": {"furthest_move": "Mg by 1.46 Å", "move_over_0.5_Å": "1 Mg, 2 O and 1 Ga", "bonds_broken": "2 Mg–O", "bonds_made": "1 In–O and 3 Mg–O"}, "atoms_within_3.5_Å_xyz": "O 1.11 0.26 -2.12; Ga 0.94 -0.13 2.21; In -1.99 1.55 -0.31; O -0.49 -1.25 2.34; O -0.47 2.55 -1.16; O -3.02 -0.24 0.18; Ga 1.01 2.08 -2.08; Mg -2.32 -0.35 2.10; O -1.99 1.71 1.80; O 2.59 -0.73 1.93; O -1.74 -2.82 -0.12; Mg -0.15 -0.78 -3.22; O -2.06 -0.85 -2.47; O 0.72 1.47 2.92", "formation_energy_eV": {"r²SCAN": 4.27, "HSE06": 4.54, "DD-PBE0": 5.59, "HISS": 5.59, "HSE06, relaxed": 4.6}, "of_which_the_images'_correction_in_r²SCAN_eV": 0.44, "a_lower_form_one_hop_away": {"hop": "the vacancy moves", "barrier_in_r²SCAN_eV": 0.7, "formation_energy_eV": {"r²SCAN": 4.13, "HSE06": 4.27, "DD-PBE0": 5.29, "HISS": 5.24, "HSE06, relaxed": 4.34}}}, {"charge": "+1", "starting_structures": "7, of which 1 gave electrons to the conduction band", "trapped_electrons": {"of_the_highest_filled_level": "Ga with 3 O has 34% (and gains 0.50 e), In with 4 O has 12% (and gains 0.16 e)", "closest_of_those_metals": "Ga–In at 3.43 Å, against 3.41 in the perfect film"}, "film's_change": {"furthest_move": "Mg by 1.46 Å", "move_over_0.5_Å": "1 Mg and 1 O", "bonds_broken": "1 Mg–O", "bonds_made": "3 Mg–O"}, "trapped_electrons'_Kohn–Sham_level_eV": {"r²SCAN": -0.73, "HSE06": -1.19, "DD-PBE0": -2.21, "HISS": -1.69, "HSE06, relaxed": -1.25}, "formation_energy_eV": {"r²SCAN": 4.23, "HSE06": 4.39, "DD-PBE0": 4.99, "HISS": 5.2, "HSE06, relaxed": 4.41}, "of_which_the_images'_correction_in_r²SCAN_eV": 0.1}, {"charge": "0", "starting_structures": "39", "trapped_electrons": {"of_the_highest_filled_level": "Ga with 3 O has 26% (and gains 0.68 e), In with 4 O has 20% (and gains 0.49 e)", "closest_of_those_metals": "Ga–In at 2.77 Å, against 3.41 in the perfect film"}, "film's_change": {"furthest_move": "Mg by 1.46 Å", "move_over_0.5_Å": "1 Mg and 1 O", "bonds_broken": "1 Mg–O", "bonds_made": "2 Mg–O"}, "atoms_within_3.5_Å_xyz": "In -1.29 1.01 -0.13; Ga 0.63 0.04 1.63; O 1.17 0.30 -2.24; O -0.57 -1.28 2.38; O -0.47 2.54 -1.29; O -2.95 -0.41 0.28; O 2.38 -0.67 1.89; O -2.01 1.65 1.87; Ga 1.05 2.13 -2.16; Mg -2.36 -0.40 2.21; O -1.99 -0.97 -2.42; O 0.69 1.44 2.88; Mg -0.09 -0.84 -3.23; O -1.76 -2.95 -0.11", "trapped_electrons'_Kohn–Sham_level_eV": {"r²SCAN": -0.77, "HSE06": -1.32, "DD-PBE0": -2.33, "HISS": -1.8, "HSE06, relaxed": -1.45}, "formation_energy_eV": {"r²SCAN": 3.99, "HSE06": 3.9, "DD-PBE0": 4.03, "HISS": 4.42, "HSE06, relaxed": 3.9}}], "level_(+2/0)_from_the_conduction_edge_eV": {"r²SCAN": -0.14, "HSE06": -0.32, "DD-PBE0": -0.78, "HISS": -0.59, "HSE06, relaxed": -0.35}, "that_level_with_the_lower_forms_one_hop_away_eV": {"r²SCAN": -0.07, "HSE06": -0.18, "DD-PBE0": -0.63, "HISS": -0.41, "HSE06, relaxed": -0.22}, "stable_charge_at_the_conduction_edge,_before_any_hop": {"r²SCAN": "0", "HSE06": "0", "DD-PBE0": "0", "HISS": "0", "HSE06, relaxed": "0"}, "those_methods_agree_on_it": true, "levels_with_every_charge_at_the_chosen_site_eV": {"(+2/+1)": {"r²SCAN": -0.04, "HSE06": -0.15, "DD-PBE0": -0.6, "HISS": -0.39, "HSE06, relaxed": -0.19}, "(+1/0)": {"r²SCAN": -0.24, "HSE06": -0.48, "DD-PBE0": -0.95, "HISS": -0.78, "HSE06, relaxed": -0.51}}, "correlation_energy_U_there,_the_second_electron's_level_less_the_first's_eV": {"r²SCAN": -0.2, "HSE06": -0.33, "DD-PBE0": -0.35, "HISS": -0.38, "HSE06, relaxed": -0.32}, "notes": ["Adding this defect and undoing it lowered the cell by 0.07 eV in r²SCAN, so the search began again from the lower cell, in which the chosen O may have moved, and all values are counted from that.", "At charge +2, the film doesn't go back once the defect is undone, but in r²SCAN stays 0.07 eV over where it began."], "note_on_the_runs": "A run of rough relaxations has up to four, with the time of all and the steps of the longest.", "run_times": ["rough r²SCAN relaxations of a search, in our DFT code, 69 runs (153 to 154 atoms): 53 to 2,942 s each on 4 vCPUs (AMD EPYC, Intel Xeon).", "relaxations with a learned potential, and not DFT, 4 runs (153 atoms): 3 to 7 s each on one shared H100.", "r²SCAN relaxation and single point, in our DFT code, 6 runs (153 to 154 atoms): 137 to 418 s each on 8 vCPUs (AMD EPYC, Intel Xeon).", "single points in HSE06, DD-PBE0, HISS, with the search for lower states, in our DFT code, 4 runs (153 to 154 atoms): 39 to 90 s each on one H100.", "HSE06 relaxation and single point, in our DFT code, 3 runs (153 atoms): 20 to 45 s each on one H100.", "the molecule O₂ in each method, in our DFT code (2 atoms): 476 s on 8 vCPUs (Intel Xeon).", "r²SCAN force constants by finite differences, in our DFT code (154 atoms): 151 s on 8 vCPUs (AMD EPYC).", "HSE06 relaxation and single point, in our DFT code (154 atoms): 385 s on 16 vCPUs (AMD EPYC).", "single points in r²SCAN, HSE06, DD-PBE0, HISS, with the search for lower states, in our DFT code (154 atoms): 110 s on one H100.", "single points in HSE06, with the search for lower states, in our DFT code (154 atoms): 33 s on one H100."]}